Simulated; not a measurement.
{"formula": "ThP4O12", "space_group": "P-1", "property": "relaxed structure and formation energy", "method": {"name": "r²SCAN", "program": "our DFT code", "known_error": "On oxides and halides in our tests, it missed measured formation enthalpies by 0.07 eV per atom and volumes by 1% on average. Its competing phases and elements may have used any of our builds. Put on one zero, their energies agreed within 0.13 meV per atom in nine of ten, but about one magnetic run in fifty ended in another state."}, "notes": ["A learned potential took the relaxation's first steps, and DFT finished it. No distortion of lower symmetry was looked for, except any that an order of spins or orbitals brings, so the crystal may be unstable against one.", "The values with spin–orbit coupling rest on a further run, with no atom moved. All the others leave it out. In our tests on ThN and ThTe, the coupling raised the formation energy by 0.01 eV per atom in our DFT code, but by 0.06 and 0.03 in VASP.", "The hull is built from a list of measured and predicted phases of these elements, in the same method. Most of those were relaxed by a learned potential and then loosely by DFT, which in a few left the potential's cell as it was.", "In our tests the cohesive energies of Th to Cm missed by up to 1 eV per atom.", "A label such as Th1 counts that element's sites, in the structure's order.", "The formation energy is relative to fcc Th, black P (measured enthalpies usually start from red P or else from white P, which lies higher) and O₂ molecules.", "Thorium has no stable isotope, so this crystal is radioactive.", "The gap in r²SCAN is typically 20 to 30% too narrow, by our tests.", "With spin–orbit coupling a gap in r²SCAN is usually too narrow, so it needn't be nearer the real one than the gap without."], "caution": "Some of these results are doubtful; see the notes after them.", "structure": {"cell": {"a": 8.272, "b": 8.814, "c": 14.698, "alpha": 78.44, "beta": 74.81, "gamma": 62.29}, "sites": [["Th", "2i", 0.0926, 0.1609, 0.1098], ["Th", "2i", 0.3726, 0.3268, 0.3921], ["P", "2i", 0.1124, 0.3522, 0.6413], ["P", "2i", 0.1196, 0.0784, 0.3687], ["P", "2i", 0.2347, 0.7459, 0.4952], ["P", "2i", 0.2485, 0.0133, 0.7432], ["P", "2i", 0.2662, 0.7224, 0.0204], ["P", "2i", 0.303, 0.469, 0.7463], ["P", "2i", 0.3768, 0.3744, 0.1231], ["P", "2i", 0.3969, 0.134, 0.8671], ["O", "2i", 0.0742, 0.4979, 0.3468], ["O", "2i", 0.0904, 0.7917, 0.5936], ["O", "2i", 0.0924, 0.2011, 0.7173], ["O", "2i", 0.1343, 0.0668, 0.267], ["O", "2i", 0.1296, 0.5945, 0.8004], ["O", "2i", 0.1291, 0.9003, 0.4232], ["O", "2i", 0.1549, 0.9243, 0.8179], ["O", "2i", 0.1616, 0.6765, 0.9708], ["O", "2i", 0.1653, 0.8834, 0.0684], ["O", "2i", 0.2013, 0.2873, 0.5461], ["O", "2i", 0.2197, 0.3574, 0.1021], ["O", "2i", 0.2246, 0.1769, 0.9417], ["O", "2i", 0.2438, 0.5886, 0.4671], ["O", "2i", 0.2544, 0.1226, 0.3934], ["O", "2i", 0.2592, 0.3863, 0.6745], ["O", "2i", 0.3568, 0.5665, 0.096], ["O", "2i", 0.3578, 0.9284, 0.6544], ["O", "2i", 0.3844, 0.0541, 0.7825], ["O", "2i", 0.4098, 0.745, 0.5042], ["O", "2i", 0.4097, 0.3063, 0.8143], ["O", "2i", 0.4137, 0.3222, 0.2207], ["O", "2i", 0.421, 0.9806, 0.1052], ["O", "2i", 0.445, 0.5276, 0.6896], ["O", "2i", 0.4432, 0.7341, 0.9504]], "relaxed_in": "r²SCAN", "before_relaxation": {"source": "a calculated one from the Materials Project", "space_group": "P-1", "cell": {"a": 8.348, "b": 8.905, "c": 14.828, "alpha": 78.56, "beta": 74.64, "gamma": 62.23}, "sites": [["Th", "2i", 0.0928, 0.1617, 0.1101], ["Th", "2i", 0.3733, 0.3274, 0.3919], ["P", "2i", 0.1116, 0.3531, 0.6413], ["P", "2i", 0.1209, 0.0787, 0.3685], ["P", "2i", 0.236, 0.7461, 0.4943], ["P", "2i", 0.2469, 0.0141, 0.7438], ["P", "2i", 0.2655, 0.7232, 0.0208], ["P", "2i", 0.3042, 0.4687, 0.7463], ["P", "2i", 0.3738, 0.3774, 0.1241], ["P", "2i", 0.3971, 0.1347, 0.8672], ["O", "2i", 0.0764, 0.4987, 0.3469], ["O", "2i", 0.0896, 0.7949, 0.5919], ["O", "2i", 0.0923, 0.2022, 0.7173], ["O", "2i", 0.1325, 0.0703, 0.2668], ["O", "2i", 0.1333, 0.5937, 0.802], ["O", "2i", 0.1339, 0.899, 0.4212], ["O", "2i", 0.1503, 0.9278, 0.8179], ["O", "2i", 0.1596, 0.6797, 0.9711], ["O", "2i", 0.1692, 0.887, 0.066], ["O", "2i", 0.2027, 0.2888, 0.5459], ["O", "2i", 0.2179, 0.3568, 0.1047], ["O", "2i", 0.2258, 0.181, 0.9427], ["O", "2i", 0.2453, 0.589, 0.4665], ["O", "2i", 0.2542, 0.1247, 0.393], ["O", "2i", 0.2566, 0.3888, 0.6749], ["O", "2i", 0.3475, 0.5712, 0.0995], ["O", "2i", 0.3591, 0.9272, 0.6555], ["O", "2i", 0.3818, 0.0541, 0.7838], ["O", "2i", 0.4102, 0.7446, 0.5051], ["O", "2i", 0.4126, 0.3043, 0.8122], ["O", "2i", 0.4155, 0.3238, 0.2206], ["O", "2i", 0.4202, 0.981, 0.1066], ["O", "2i", 0.4467, 0.526, 0.6886], ["O", "2i", 0.4486, 0.7251, 0.9524]]}}, "values": {"formation_energy_eV_per_atom": -2.702, "energy_above_hull_meV_per_atom": 0, "cohesive_energy_eV_per_atom": 5.85, "band_gap_eV": 6.05, "gap_is_direct": false, "least_direct_gap_eV": 6.07, "density_g_per_cm3": 3.99, "volume_Å3_per_atom": 13.41, "magnetic_order": "none", "formation_energy_with_spin_orbit_eV_per_atom": -2.702, "band_gap_with_spin_orbit_eV": 5.95, "least_direct_gap_with_spin_orbit_eV": 5.96, "dimensions_of_bonding": 3, "is_polar": false, "nearest_neighbours_Å": {"P–O": 1.48, "Th–O": 2.35}, "neighbours": {"Th1 and Th2": "8 O at 2.35 to 2.46 Å", "P1, P2, P3, P4, P5, P6, P7 and P8": "4 O at 1.48 to 1.60 Å", "O1, O4, O5, O7, O8, O9, O10, O11, O12, O13, O14, O17, O19, O21, O22 and O23": "1 P at 1.48 to 1.49 Å and 1 Th at 2.35 to 2.46 Å", "O2, O3, O6, O15, O16, O18, O20 and O24": "2 P at 1.59 to 1.60 Å (130 to 149° apart)"}, "lowest_mixture_of_other_formulas": [{"formula": "ThP2O7", "space_group": "P2_12_12_1", "share_of_atoms": 0.588, "formation_energy_eV_per_atom": -2.973, "structure_is_by_analogy": true}, {"formula": "P2O5", "space_group": "Pnma", "share_of_atoms": 0.412, "formation_energy_eV_per_atom": -2.118, "structure_is_from": "the Materials Project"}], "energy_above_that_mixture_meV_per_atom": -81}, "measured": ["Measured on Th(PO3)4 (phase not stated): density 4.08 g/cm³ (289.6 K)."], "notes_on_the_results": {"notes": ["Through its 8 O, each Th shares corners with 8 P. Through its 4 O, each P shares corners with 2 Th and 2 P (P–O–P 130 to 149°).", "Learned potentials relaxed some other structures of this formula and put them higher, and DFT didn't calculate them. The nearest are in space groups C2/c and P2_1/c, and are estimated to lie about 270 and 295 meV per atom higher.", "The relaxed crystal is itself among the listed phases, one from the Materials Project, and the Materials Project or the COD lists a sample in its space group.", "No moments survive from a start with parallel spins.", "The band gap is indirect, from Γ to the zone-boundary point k = (0.5, 0, 0.5). The least direct gap lies at a point near k = (0.2, −0.07, 0.33). Here k is in the reciprocal axes of the conventional cell.", "Its band edges weren't searched for again with spin–orbit coupling, so its gap with that may be too wide."]}, "run_times": {"relaxation_and_ground_state": ["The learned potential PET-MAD, first guess at the structure, which DFT may not use (68 atoms): 32 s on 4 vCPUs (AMD EPYC).", "Our DFT code, r²SCAN single point, 3 runs (68 atoms): from 14 s (12 k-points) to 39 s (60 k-points) on 16 vCPUs (AMD EPYC), summing to 76 s.", "Our DFT code, r²SCAN relaxation (68 atoms, 12 k-points, 8 steps): 30 s on 16 vCPUs (AMD EPYC).", "Our DFT code, r²SCAN single point with band energies, 2 runs (68 atoms, 12 k-points): 35 s (bands at 37 k-points) and 60 s (bands at 95 k-points) on 16 vCPUs (AMD EPYC).", "Our DFT code, r²SCAN+SOC single point with band energies (68 atoms, 12 k-points, bands at 14 k-points): 63 s on 16 vCPUs (AMD EPYC).", "Together these used 73 vCPU-minutes."]}}